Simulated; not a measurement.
{"formula": "GaZr4N2S", "space_group": "P-6m2", "property": "plasma frequency and Fermi velocity", "method": {"name": "r²SCAN", "program": "The DFT code and BoltzTraP2 26.3.1", "known_error": "In our tests on 28 metals, its plasma frequencies missed the measured ones by 13% in the median and were mostly too high, most of all in the magnets Fe and FeSn, at 1.7 and 2.6 times the measured."}, "notes": ["BoltzTraP2 interpolated the bands from 2240 irreducible k-points. The sums over the Fermi surface are at 300 K, without spin–orbit coupling. The plasma frequency is Drude's, unscreened. All electrons are taken to have one mean free path λ, which isn't calculated. Correlations that make electrons heavier are left out."], "structure": {"cell": {"a": 3.329, "c": 12.955}, "sites": [["Ga", "1a", 0, 0, 0], ["Zr", "2g", 0, 0, 0.3595], ["Zr", "2h", "1/3", "2/3", 0.17], ["N", "2i", "2/3", "1/3", 0.2622], ["S", "1d", "1/3", "2/3", 0.5]], "relaxed_in": "r²SCAN", "starting_structure": "a calculated one from the Open Quantum Materials Database"}, "values": {"plasma_frequency_eV": 4.1, "rms_fermi_velocity_1e5_m_per_s": 5.33, "resistivity_times_mean_free_path_1e-16_ohm_m2": 16.9, "lowest_plasma_frequency_eV": 2.35, "highest_plasma_frequency_eV": 4.73, "resistivity_times_mean_free_path_along_best_axis_1e-16_ohm_m2": 12.8, "resistivity_times_mean_free_path_along_worst_axis_1e-16_ohm_m2": 47.0}, "ground_state": {"method": "r²SCAN", "program": "dft", "energy_above_hull_meV_per_atom": 82, "magnetic_order": "none"}, "notes_on_the_results": {"notes": ["The plasma frequency is 4.73 eV in the ab plane and 2.35 along c, with a root mean square of 4.10. On their own k-mesh, these sums have 0.35 states per eV and atom at the Fermi level.", "The resistivity times λ is 12.8 × 10⁻¹⁶ Ω m² in the ab plane and 47.0 along c, with a harmonic mean of 16.9."]}, "run_times": {"this_property": ["r²SCAN single point with band energies, 2 runs (8 atoms, 432 k-points): 13 s (bands at 72 k-points) and 18 s (bands at 132 k-points) on 4 vCPUs (AMD EPYC).", "r²SCAN single point with band energies, 7 runs (8 atoms, 432 k-points): from 10 s (bands at 320 k-points) to 40 s (bands at 2,240 k-points) on 16 vCPUs (AMD EPYC), summing to 2.2 min.", "BoltzTraP2, band interpolation and Boltzmann transport, 5 runs (8 atoms, 5 bands): from 7 s (132 irreducible k-points) to 62 s (2,240 irreducible k-points) on 4 vCPUs (AMD EPYC), summing to 99 s.", "Together these used 44 vCPU-minutes."]}}